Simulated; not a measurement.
{"formula": "ZrAu6Ga", "space_group": "C2/m", "property": "Bader charges", "method": {"name": "r²SCAN, with Bader's analysis of the density", "program": "our DFT code", "known_error": "In our tests on over 100 crystals, our DFT code's and VASP's mean charges of an element differed by 0.01 e in the median, and by about 0.3 e at most, in perchlorates, where our DFT code's match a calculation with all the electrons."}, "notes": ["Sites are numbered by element in the order of the structure's list, and are given only where an element's atoms differ by 0.05 e or more.", "A Bader charge is not an oxidation state: in a salt it's usually smaller, and in an alloy it also counts how the atoms share the space.", "Our own script averages the atoms' charges, and gives any maximum of the density on a bond between two like atoms of a non-metal or metalloid to those atoms.", "Electrons between the atoms, as in an electride, count as an atom's unless the density has a maximum there.", "The values leave out spin–orbit coupling."], "values": {"mean_charges_e": {"Zr": 1.88, "Au": -0.42, "Ga": 0.66}, "charges_of_unlike_sites_e": {"Au1": -0.34, "Au2": -0.49, "Au3": -0.43}, "mean_basin_volumes_Å3": {"Zr": 12.8, "Au": 19.3, "Ga": 13.2}}, "structure": {"cell": {"a": 9.18, "b": 4.269, "c": 7.925, "beta": 114.11}, "sites": [["Zr", "2a", 0, 0, 0], ["Au", "4i", 0.2307, 0, 0.3727], ["Au", "4i", 0.2575, 0, 0.8741], ["Au", "4i", 0.4915, 0, 0.2597], ["Ga", "2c", 0, 0, 0.5]], "relaxed_in": "r²SCAN", "starting_structure": "a calculated one from the Alexandria database"}, "ground_state": {"method": "r²SCAN", "program": "our DFT code", "energy_above_hull_meV_per_atom": 64, "magnetic_order": "none"}, "run_times": {"this_property": ["Our DFT code, r²SCAN single point with Bader charges (8 atoms, 720 k-points): 27 s on 16 vCPUs (Intel Xeon)."]}}